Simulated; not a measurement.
{"formula": "BiSb7Te12", "space_group": "C2/m", "property": "Seebeck coefficient against doping and temperature", "of": {"carriers": "electrons"}, "method": {"name": "Boltzmann equation at a constant relaxation time, on r²SCAN's bands with spin–orbit coupling and without rVV10", "program": "The DFT code and BoltzTraP2 26.3.1", "known_error": "In our tests on six undoped semimetals at 300 K, it had the wrong sign in four, and missed the measured coefficients by 9 to 177 μV/K. In later tests with the DFT code on ScAs and WSi₂, whose bands overlap by over 1 eV, it had the right signs, and missed their small coefficients by up to 7 μV/K. In our tests on 18 doped crystals with gaps under 1 eV in r²SCAN, it missed 76 measured coefficients by 24 μV/K in the median, and nine in ten by under 100."}, "notes": ["BoltzTraP2 interpolated the bands from 611 k-points that symmetry leaves distinct, and misses further points near the edges by about 3 meV.", "Each mass is that of one parabolic band with as many electrons and the same conductivity or Seebeck coefficient. Those are of the electrons alone, and count the undoped crystal's own among them.", "The values without an axis are for grains of all orientations side by side. In so low a symmetry the axes are the conductivity's principal ones, which are found anew at each doping and temperature.", "While one sign of carrier conducts, the coefficient depends on how the relaxation time changes with energy, and not on its length. The second set of values has scattering in proportion to the density of states, which in doped crystals missed measurements by more, nearly always falling short, and sometimes had the wrong sign.", "Doping only moves the Fermi level in the static crystal's bands, which is crude at 10²¹ per cm³. Phonon drag and polarons are left out, and whether the crystal can be so doped or so heated isn't calculated.", "The remaining notes are on the crystal's structure and ground state.", "The ground state's band edges weren't searched for again with spin–orbit coupling, so its gap with that may be too wide. The ground state's two gaps alone don't show whether spin–orbit coupling has inverted the bands.", "Without spin–orbit coupling, the gap in r²SCAN+rVV10 of a compound of Pb, Bi or Po can be far wider than the real one, as it is in PbTe and Bi₂Te₃.", "With spin–orbit coupling a gap in r²SCAN+rVV10 is usually too narrow, unless the bands are inverted, so it needn't be nearer the real one than the gap without."], "caution": "Some of these results are doubtful; see the notes after them.", "structure": {"cell": {"a": 14.898, "b": 17.192, "c": 11.474, "beta": 115.62}, "sites": [["Bi", "4i", 0.1035, 0, 0.8066], ["Sb", "4i", 0.3949, 0, 0.1879], ["Sb", "8j", 0.1004, 0.2498, 0.8055], ["Sb", "8j", 0.146, 0.375, 0.1919], ["Sb", "8j", 0.1477, 0.1257, 0.1908], ["Te", "2a", 0, 0, 0], ["Te", "2b", 0, 0.5, 0], ["Te", "4g", 0, 0.2499, 0], ["Te", "4i", 0.2198, 0, 0.6411], ["Te", "4i", 0.2852, 0, 0.3531], ["Te", "8j", 0.0341, 0.3754, 0.3547], ["Te", "8j", 0.0393, 0.1284, 0.3591], ["Te", "8j", 0.215, 0.2503, 0.6455], ["Te", "8j", 0.2491, 0.3741, -0.0004]], "relaxed_in": "r²SCAN+rVV10", "starting_structure": "an ordered model of a disordered alloy, made by putting other elements into a structure from the Materials Project or the Crystallography Open Database and relaxing it with the learned potential PET-OMat"}, "values": {"net_doping_per_cm3": [1e+18, 1e+19, 1e+20, 1e+21], "seebeck_coefficient_microvolt_per_K": {"300 K": [-162, -176, -61, -18], "600 K": [38, -69, -105, -37], "900 K": [43, 15, -108, -56]}, "seebeck_coefficient_with_scattering_by_density_of_states_microvolt_per_K": {"300 K": [-195, -89, -42, 16], "600 K": [-92, -110, -56, 45], "900 K": [-64, -71, -66, 50]}, "seebeck_coefficient_by_axis_microvolt_per_K": {"best conducting": {"300 K": [-182, -179, -59, -20], "600 K": [8, -90, -103, -35], "900 K": [19, -8, -109, -50]}, "second": {"300 K": [-183, -177, -60, -7], "600 K": [9, -90, -103, -24], "900 K": [20, -7, -110, -43]}, "third": {"300 K": [43, -145, -85, -40], "600 K": [236, 130, -140, -73], "900 K": [188, 164, -96, -105]}}, "conductivity_over_relaxation_time_1e18_per_ohm_m_s": {"300 K": [0.29, 1.7, 11, 40], "600 K": [2.3, 2.6, 10, 37], "900 K": [6.0, 5.9, 9.4, 34]}, "conductivity_over_relaxation_time_by_axis_1e18_per_ohm_m_s": {"best conducting": {"300 K": [0.4, 2.4, 16, 51], "600 K": [3.1, 3.5, 14, 47], "900 K": [7.7, 7.8, 13, 43]}, "second": {"300 K": [0.4, 2.3, 16, 49], "600 K": [3.0, 3.4, 14, 45], "900 K": [7.6, 7.6, 13, 42]}, "third": {"300 K": [0.079, 0.3, 1.8, 21], "600 K": [0.91, 0.74, 1.9, 19], "900 K": [2.6, 2.4, 2.5, 17]}}, "undoped_seebeck_coefficient_microvolt_per_K": {"300 K": 55, "600 K": 52, "900 K": 46}, "undoped_seebeck_coefficient_with_scattering_by_density_of_states_microvolt_per_K": {"300 K": -169, "600 K": -88, "900 K": -63}, "undoped_seebeck_coefficient_by_axis_microvolt_per_K": {"best conducting": {"300 K": 24, "600 K": 22, "900 K": 22}, "second": {"300 K": 19, "600 K": 22, "900 K": 23}, "third": {"300 K": 287, "600 K": 244, "900 K": 190}}, "undoped_conductivity_over_relaxation_time_1e18_per_ohm_m_s": {"300 K": 0.23, "600 K": 2.3, "900 K": 6.0}, "undoped_conductivity_over_relaxation_time_by_axis_1e18_per_ohm_m_s": {"best conducting": {"300 K": 0.31, "600 K": 3.1, "900 K": 7.7}, "second": {"300 K": 0.3, "600 K": 3.0, "900 K": 7.6}, "third": {"300 K": 0.087, "600 K": 0.93, "900 K": 2.6}}, "undoped_carriers_of_each_sign_per_cm3": {"300 K": 6.4e+17, "600 K": 8.9e+18, "900 K": 3.1e+19}, "fermi_level_above_the_conduction_band_bottom_eV": {"300 K": [-0.02, 0.04, 0.17, 0.47], "600 K": [-0.02, 0.01, 0.15, 0.45], "900 K": [-0.01, 0.01, 0.12, 0.43]}, "conductivity_mass_in_electron_masses": {"300 K": [0.15, 0.17, 0.25, 0.7], "600 K": [0.22, 0.22, 0.28, 0.76], "900 K": [0.29, 0.3, 0.34, 0.83]}, "seebeck_mass_in_electron_masses": {"300 K": [0.33, 0.37, 0.45, 0.61], "600 K": [0.41, 0.42, 0.43, 0.61], "900 K": [0.45, 0.45, 0.46, 0.64]}, "highest_power_factor_over_relaxation_time_1e10_W_per_m_K2_s": {"300 K": 6.1, "600 K": 12, "900 K": 15}, "doping_at_that_power_factor_per_cm3": {"300 K": 3e+19, "600 K": 7e+19, "900 K": 2e+20}, "seebeck_coefficient_at_that_power_factor_microvolt_per_K": {"300 K": -114, "600 K": -123, "900 K": -98}, "with_a_coefficient_of_at_least_100_microvolt_per_K": {"highest_power_factor_over_relaxation_time_1e10_W_per_m_K2_s": {"900 K": 15}, "doping_at_that_power_factor_per_cm3": {"900 K": 2e+20}, "seebeck_coefficient_at_that_power_factor_microvolt_per_K": {"900 K": -101}}, "gap_of_these_bands_eV": 0.12}, "ground_state": {"method": "r²SCAN+rVV10", "program": "dft", "energy_above_hull_meV_per_atom": 0, "magnetic_order": "none"}, "notes_on_the_results": {"notes": ["The undoped crystal's own electrons and holes change the coefficient by 10 μV/K or more up to 10¹⁸ per cm³ at 300 K, up to 10¹⁹ at 600 K and up to 10²⁰ at 900 K, and the second set's often at heavier doping and lower temperature too. Those values, of which some even have their sign reversed, hang on the gap, and on giving electrons and holes the same relaxation time. r²SCAN usually makes a gap too narrow. In the DFT code and without spin–orbit coupling, HSE06 gives these bands a gap of 0.48 eV.", "The bands have a gap of 0.12 eV, against a gap of 0.34 eV without spin–orbit coupling. A narrow gap or an overlap can change much with the method, and these results with it.", "Within 0.3 eV of their bottom, the conduction bands have minima at a point near k = (0, 0, 0.17) (2 valleys). Here k is in the reciprocal axes of the conventional cell. Valleys with a barrier of under 15 meV between them count as one.", "The undoped values hang on the gap, and the coefficient above all on the assumption that electrons and holes have the same relaxation time. At 300, 600 and 900 K the two sets disagree even in its sign, so the bands alone don't settle it.", "The highest power factor is sought among the dopings of 10¹⁷ to 10²¹ per cm³ that give the coefficient the carriers' own sign, and leave the Fermi level within 0.5 eV of the gap. At 900 K its coefficient is under 100 μV/K in size, so the carriers' own conduction of heat would leave a poor thermoelectric."]}, "run_times": {"this_property": ["r²SCAN single point (40 atoms, 8 k-points): 31 s on 4 vCPUs (Intel Xeon).", "r²SCAN single point (40 atoms, 36 k-points): 30 s on 16 vCPUs (AMD EPYC).", "r²SCAN single point with band energies, 4 runs (40 atoms, 3×3×3 k-mesh): from 37 s (bands at 30 k-points) to 77 s (bands at 59 k-points) on 16 vCPUs (AMD EPYC), summing to 3.2 min.", "r²SCAN+SOC single point with band energies, 13 runs (40 atoms, 18 k-points): from 3.0 min (bands at 14 k-points) to 7.5 min (bands at 54 k-points) on 16 vCPUs (AMD EPYC), summing to 79 min.", "BoltzTraP2, band interpolation and Boltzmann transport (40 atoms, 31 bands, 611 irreducible k-points): 11 s on 4 vCPUs (AMD EPYC).", "BoltzTraP2, band interpolation and search for valleys (40 atoms, 31 bands, 611 irreducible k-points): 7 s on 4 vCPUs (AMD EPYC).", "Together these used 22 vCPU-hours."]}}